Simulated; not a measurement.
{"formula": "Ca2HgCl6", "space_group": "C2/m", "property": "relaxed structure and formation energy", "method": {"name": "r²SCAN+rVV10", "program": "dft", "known_error": "On layered crystals in our tests, it missed measured formation enthalpies by 0.08 eV per atom and volumes by 1.9% on average. Its competing phases and elements may have used any of our builds. Put on one zero, their energies agreed within 0.13 meV per atom in nine of ten, but about one magnetic run in fifty ended in another state."}, "notes": ["DFT took every step of the relaxation. No distortion of lower symmetry was looked for, except any that an order of spins or orbitals brings, so the crystal may be unstable against one.", "The values with spin–orbit coupling rest on a further run, with no atom moved. All the others leave it out.", "The hull is built from a list of measured and predicted phases of these elements, in the same method. Most of those were relaxed by a learned potential and then loosely by DFT, which in a few left the potential's cell as it was.", "A label such as Cl1 counts that element's sites, in the structure's order.", "The formation energy is relative to fcc Ca, solid Hg and Cl₂ molecules.", "Our list of phases has no other structure of this formula, so none was compared.", "The gap of a halide in r²SCAN+rVV10 is typically 25 to 35% too narrow, by our tests."], "caution": "Some of these results are doubtful; see the notes after them.", "values": {"formation_energy_eV_per_atom": -2.112, "energy_above_hull_meV_per_atom": 41, "cohesive_energy_eV_per_atom": 3.56, "band_gap_eV": 2.92, "gap_is_direct": false, "least_direct_gap_eV": 3.17, "density_g_per_cm3": 3.39, "volume_Å3_per_atom": 26.82, "magnetic_order": "none", "formation_energy_with_spin_orbit_eV_per_atom": -2.108, "band_gap_with_spin_orbit_eV": 2.89, "least_direct_gap_with_spin_orbit_eV": 3.13, "dimensions_of_bonding": 2, "is_polar": false, "nearest_neighbours_Å": {"Hg–Cl": 2.69, "Ca–Cl": 2.72}, "neighbours": {"Ca": "6 Cl (2 at 2.72, 3 at 2.74 and 1 at 2.75 Å) [CaCl₆ octahedron, angles 84 to 96°]", "Hg": "6 Cl (2 at 2.69 and 4 at 2.71 Å) [HgCl₆ octahedron, angles 84 to 96°]", "Cl1": "1 Hg at 2.69 Å and 2 Ca at 2.74 Å", "Cl2": "3 Ca (2 at 2.72 and 1 at 2.74 Å)", "Cl3": "2 Hg at 2.71 Å and 1 Ca at 2.75 Å"}, "shortest_distances_of_other_pairs_Å": {"Ca–Hg": 3.96}, "lowest_mixture_of_other_formulas": [{"formula": "CaCl2", "space_group": "Pbca", "share_of_atoms": 0.667, "formation_energy_eV_per_atom": -2.808, "structure_is_by_analogy": true}, {"formula": "HgCl2", "space_group": "Pnma", "share_of_atoms": 0.333, "formation_energy_eV_per_atom": -0.845, "structure_is_from": "the Materials Project"}], "energy_above_that_mixture_meV_per_atom": 41, "lower_form_from_a_second_start": {"space_group": "C2/m", "cell": {"a": 11.656, "b": 4.037, "c": 10.878, "beta": 110.27}, "sites": [["Ca", "4i", 0.336, 0, 0.6707], ["Hg", "2a", 0, 0, 0], ["Cl", "4i", -0.0034, 0, 0.2465], ["Cl", "4i", 0.3304, 0, 0.4163], ["Cl", "4i", 0.3368, 0, 0.9236]]}}, "structure": {"cell": {"a": 13.432, "b": 4.024, "c": 9.057, "beta": 99.52}, "sites": [["Ca", "4i", 0.3348, 0, 0.6709], ["Hg", "2a", 0, 0, 0], ["Cl", "4i", 0.0254, 0, 0.3005], ["Cl", "4i", 0.3038, 0, 0.3644], ["Cl", "4i", 0.3635, 0, 0.9781]], "relaxed_in": "r²SCAN+rVV10", "before_relaxation": {"source": "a calculated one from the Alexandria database", "space_group": "C2/m", "cell": {"a": 14.101, "b": 4.087, "c": 10.298, "beta": 107.9}, "sites": [["Ca", "4i", 0.3354, 0, 0.6697], ["Hg", "2a", 0, 0, 0], ["Cl", "4i", 0.0262, 0, 0.2745], ["Cl", "4i", 0.3026, 0, 0.3905], ["Cl", "4i", 0.364, 0, 0.9495]]}}, "notes_on_the_results": {"notes": ["Through its 6 Cl, Ca shares edges with 4 Ca and 2 Hg. Through its 6 Cl, Hg shares edges with 4 Ca and 2 Hg.", "The strongest bonds, judged by their lengths, form layers, and the shortest contact between those is Cl–Cl at 3.72 Å.", "Started from a learned potential's guess instead, DFT relaxes the crystal into another form, with space group C2/m and 26.67 Å³ per atom, which is 3 meV per atom lower.", "Neighbours in that form: Ca has 6 Cl (4 at 2.73, 1 at 2.74 and 1 at 2.75 Å) [CaCl₆ octahedron, angles 83 to 96°]. Hg has 6 Cl (2 at 2.69 and 4 at 2.70 Å) [HgCl₆ octahedron, angles 83 to 97°]. Cl1 has 1 Hg at 2.69 Å and 2 Ca at 2.73 Å. Cl2 has 3 Ca (2 at 2.73 and 1 at 2.74 Å). Cl3 has 2 Hg at 2.70 Å and 1 Ca at 2.75 Å. The shortest Ca–Hg distance is 3.98 Å.", "In that form the strongest bonds, judged by their lengths, form layers, and the shortest contact between those is Cl–Cl at 3.64 Å.", "The other values and the later notes are of the crystal, and not of that form.", "The CaCl₂ in the mixture lies 10 meV per atom below a measured form, which is in space group Pnnm (COD 1011280).", "No moments survive from a start with parallel spins.", "The band gap is indirect, from the zone-boundary point k = (0.5, 0.5, −0.5) to Γ. The least direct gap lies at Γ. Here k is in the reciprocal axes of the conventional cell."]}, "run_times": {"relaxation_and_ground_state": ["The learned potential PET-MAD, first guess at the structure, which DFT may not use (9 atoms): 17 s on 4 vCPUs (Intel Xeon).", "r²SCAN+rVV10 single point, 3 runs (9 atoms): from 7 s (30 k-points) to 11 s (36 k-points, spin-polarised) on 4 vCPUs (Intel Xeon), summing to 27 s.", "r²SCAN+rVV10 relaxation, 3 runs (9 atoms): from 12 s (30 k-points, 5 steps) to 15 s (36 k-points, 7 steps) on 4 vCPUs (Intel Xeon), summing to 40 s.", "r²SCAN+rVV10 relaxation, 3 runs (9 atoms): from 8 s (180 k-points, 2 steps) to 25 s (48 k-points, 4 steps) on 16 vCPUs (Intel Xeon), summing to 42 s.", "r²SCAN+rVV10 single point with band energies (9 atoms, 48 k-points, bands at 86 k-points): 9 s on 16 vCPUs (Intel Xeon).", "r²SCAN+rVV10 single point with band energies, 2 runs (9 atoms, 48 k-points): 9 s (bands at 11 k-points) and 15 s (bands at 43 k-points) on 4 vCPUs (Intel Xeon).", "r²SCAN+rVV10+SOC single point with band energies (9 atoms, 30 k-points, bands at 10 k-points): 12 s on 16 vCPUs (Intel Xeon).", "Together these used 24 vCPU-minutes."]}}